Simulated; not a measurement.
{"formula": "Li2Tm3Ge3", "space_group": "Cmcm", "property": "magnetic ground state among collinear orders", "method": {"name": "r²SCAN", "program": "our DFT code", "known_error": "On metals with no moment on V to Ni or in an f shell in our tests, it told rightly whether a magnet has a net moment or is an antiferromagnet in 4 of 7, gave moments to 7 of 18 that have no magnetic order, and made weak magnets' moments several times too large. Its competing phases and elements may have used one too. Put on one zero, their energies agreed within 0.13 meV per atom in nine of ten, but about one magnetic run in fifty ended in another state."}, "notes": ["The moments are spins alone, and a site's is that within a sphere whose radius is about 0.4 of its atom's shortest bond.", "A label such as Tm1 counts that element's sites, in the structure's order.", "The polarisation is averaged over about 0.1 eV.", "Tm is calculated as trivalent, with its 4f electrons held in the core, so their moment and levels are left out. Its PAW file is pslibrary's, regenerated with an added f projector that was set by agreement with VASP.", "r²SCAN can give a metal moments that are too large, or that the real one lacks, and can choose the wrong order."], "caution": "Some of these results are doubtful; see the notes after them.", "structure": {"cell": {"a": 4.146, "b": 11.105, "c": 13.917}, "sites": [["Li", "8f", 0, 0.2205, 0.0788], ["Tm", "4c", 0, 0.6387, 0.25], ["Tm", "8f", 0, 0.0721, 0.617], ["Ge", "4c", 0, 0.3315, 0.25], ["Ge", "8f", 0, 0.4011, 0.5452]], "relaxed_in": "r²SCAN", "starting_structure": "a calculated one from the Materials Project"}, "values": {"magnetic_order_without_4f_moments": "ferromagnetic", "kind_of_order_is_decided_in_this_method": false, "net_moment_without_4f_moments_μB_per_formula_unit": 0.93, "magnetisation_without_4f_moments_T": 0.068, "site_moments_without_4f_moments_μB": {"Tm1": 0.13, "Tm2": 0.09}, "spin_polarisation_at_fermi_level_percent_without_4f_moments": 22, "list_of_orders": [{"order": "parallel spins", "energy_meV_per_magnetic_atom": 0}, {"order": "no moments", "energy_meV_per_magnetic_atom": 39}]}, "ground_state": {"method": "r²SCAN", "program": "our DFT code", "energy_above_hull_meV_per_atom": 86}, "notes_on_the_results": {"notes": ["By their coarse meshes of k-points, the list's energies can be several meV off.", "Its only moments lie outside the 4f shells of Tm. The real crystal's order would be set by the 4f moments, which are left out.", "The magnetic order is undecided, since a rougher run with opposed spins, which are slight within the atomic spheres, ended near or below parallel spins and wasn't followed up. The values are for the lowest of the other states.", "No state is clearly lower than this one, of those found from seven collinear starts. The list's distances and energies, per Tm, are from rougher runs with fewer k-points, on the structure relaxed from parallel spins. With the two compared states relaxed and with the full k-points, the best other state lies 37 meV per Tm higher. One rougher run, whose opposed spins are slight within the atomic spheres, ended 0.4 meV per Tm below parallel spins, and isn't counted among the other states. So their lead may be smaller."]}}